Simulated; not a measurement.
{"formula": "MgS", "space_group": "F-43m", "property": "phonon-limited carrier mobility", "of": {"carriers": "electrons"}, "method": {"name": "Iterated Boltzmann equation with all phonons and electron–phonon matrix elements in PBEsol at the structure given, dipoles and quadrupoles included, on bands that our own script fitted to HSE06's, without spin–orbit coupling", "program": "ABINIT 10.8.3, and our DFT code for HSE06's bands", "known_error": "It leaves out defects, dopants and two-phonon scattering, and in our tests on ten mobilities it gave 0.7 to 3.2 times the measured value, and typically 1.7 times."}, "notes": ["The remaining notes are on the crystal's structure and ground state.", "The gap in r²SCAN is typically 20 to 30% too narrow, by our tests."], "caution": "Some of these results are doubtful; see the notes after them.", "structure": {"cell": {"a": 5.663}, "sites": [["Mg", "4a", 0, 0, 0], ["S", "4c", 0.25, 0.25, 0.25]], "relaxed_in": "r²SCAN", "starting_structure": "a calculated one from the Open Quantum Materials Database"}, "values": {"drift_mobility_300K_cm2_per_V_s": 230, "weighted_mobility_300K_cm2_per_V_s": 31, "diffusion_coefficient_300K_cm2_per_s": 5.9, "momentum_relaxation_time_300K_fs": 36, "acoustic_branches_share_of_resistance_to_nearest_5_percent": 15, "conductivity_mass_300K_in_electron_masses": 0.28, "density_of_states_mass_of_all_valleys_300K_in_electron_masses": 0.27, "effective_density_of_states_300K_1e19_per_cm3": 0.35, "modelled_seebeck_coefficient_at_1e18_per_cm3_300K_microvolt_per_K": -280, "modelled_highest_power_factor_300K_microwatt_per_cm_K2": 3.4, "electronic_permittivity": 3.7, "static_permittivity": 6.3, "highest_phonon_energy_meV": 54}, "ground_state": {"method": "r²SCAN", "program": "our DFT code", "energy_above_hull_meV_per_atom": 31, "magnetic_order": "none"}, "notes_on_the_results": {"notes": ["The electrons lie in one valley at Γ. The band's next minimum is 0.34 eV further from the gap, in three valleys at X.", "The permittivities are PBEsol's, with its gap widened by 1.24 eV, as much as HSE06 widens it between PBEsol's edges. 1/ε∞ − 1/ε₀, together with the polar phonons' energy, sets how strongly those of long wavelength scatter. At shorter wavelengths the scattering keeps more of PBEsol's own screening.", "The Seebeck coefficient and the power factor are from a model with these carriers alone, in which the conductivity is a power of the energy, fitted to the Boltzmann equation's solution. The power factor is the highest within the doping that the model covers, at about 4 × 10¹⁸ per cm³. The model leaves out scattering by dopants, screening by their carriers, and phonon drag. In our tests on 19 samples of seven crystals, within the doping that it covers, it gave 0.3 to 1.4 times the measured Seebeck coefficients, and typically 0.8 times. It gave 1.2 to 6 times four measured power factors. Whether a crystal with so wide a gap can be doped that far isn't calculated. With a third as many wavevectors the power factor is 10% higher.", "With PBEsol's own bands (conductivity mass 0.26 mₑ) and electronic permittivity (4.2), the mobility would be about 1.3 times as high. With a third as many wavevectors for the carriers, the mobility is 9% higher, so a finer mesh would probably lower it further.", "The remaining notes are on the crystal's structure and ground state.", "The crystal lies 31 meV per atom above another structure of this formula, a measured one (COD 9008672) in space group Fm-3m."]}, "run_times": {"this_property": ["ABINIT, PBEsol search for band valleys with its ground state (2 atoms): 28 s on 32 vCPUs (AMD EPYC).", "ABINIT, PBEsol DFPT electron–phonon coupling with its ground state and iterative Boltzmann mobilities (2 atoms, 4×4×4 q-mesh, k-meshes up to 98×98×98 near the band edge): 5.2 min on 32 vCPUs (Intel Xeon)."]}}